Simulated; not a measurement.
{"formula": "ScZn3", "space_group": "Fm-3m", "property": "plasma frequency and Fermi velocity", "method": {"name": "r²SCAN", "program": "The DFT code and BoltzTraP2 26.3.1", "known_error": "In our tests on 28 metals, its plasma frequencies missed the measured ones by 13% in the median and were mostly too high, most of all in the magnets Fe and FeSn, at 1.7 and 2.6 times the measured."}, "notes": ["BoltzTraP2 interpolated the bands from 120 irreducible k-points. The sums over the Fermi surface are at 300 K, without spin–orbit coupling. The plasma frequency is Drude's, unscreened. All electrons are taken to have one mean free path λ, which isn't calculated. Correlations that make electrons heavier are left out."], "caution": "The crystal's structure or ground state is in some doubt; see the notes after the results.", "values": {"plasma_frequency_eV": 5.88, "rms_fermi_velocity_1e5_m_per_s": 8.57, "resistivity_times_mean_free_path_1e-16_ohm_m2": 12.3}, "structure": {"cell": {"a": 6.303}, "sites": [["Sc", "4a", 0, 0, 0], ["Zn", "4b", 0.5, 0.5, 0.5], ["Zn", "8c", 0.25, 0.25, 0.25]], "relaxed_in": "r²SCAN", "starting_structure": "a calculated one from the Materials Project"}, "ground_state": {"method": "r²SCAN", "program": "dft", "energy_above_hull_meV_per_atom": 46, "magnetic_order": "none"}, "notes_on_the_results": {"notes": ["On their own k-mesh, these sums have 0.28 states per eV and atom at the Fermi level.", "The remaining notes are on the crystal's structure and ground state.", "The crystal lies 46 meV per atom above another structure of this formula, one built by analogy with a form of LuZn₃, in space group Pnma."]}, "run_times": {"this_property": ["r²SCAN single point with band energies, 3 runs (4 atoms, 9×9×9 k-mesh): from 6 s (bands at 56 k-points) to 11 s (bands at 320 k-points) on 4 vCPUs (Intel Xeon), summing to 24 s.", "BoltzTraP2, band interpolation and Boltzmann transport, 2 runs (4 atoms, 2 bands): 7 s (56 irreducible k-points) and 7 s (120 irreducible k-points) on 4 vCPUs (Intel Xeon).", "Together these used 2.5 vCPU-minutes."]}}